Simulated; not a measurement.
{"series": "Exchange of hydroxide, oxide or water for H₄SiO₄, to give Mo(VI) with n × silicate, at a net charge of −1", "what_changes": "the number of ligands, n", "about": "These values are gathered from the members' own records, and the series may have further members that aren't given here. A pair of members is compared in the methods that have both. The methods disagree on it if two put it in opposite orders, each by more than any stated margin, and it's otherwise too close to tell if one is within that margin. Signs are counted likewise. A percentage is null where the mean size is within the margin. Agreement between methods doesn't show that they're right.", "quantities": [{"quantity": "log₁₀ K of exchange, with 12 outer waters", "methods_and_checks": ["Single points in def2-TZVPD and SMD water, with any CCSD(T) in a local approximation (DLPNO) and near its basis limit, on B3LYP-D4's structures and vibrations of the lowest forms that a learned potential proposed, at 25 °C. Any CCSD(T) has ωB97M-V's outer waters. All methods share their arrangements, which scatter by about 6 kJ/mol a solute, so small differences between members may be chance. We found too few measured constants of this sort to check it. As a rough guide, this is the check of our binding constants. Against 553 binding constants that were measured, or follow from measured constants, ωB97M-V's values with 12 outer waters were 2.5 powers of ten off on average (50% of their mean size), with a mean error of +1.8.", "The local approximation can err more for a metal's oxo ions than for other species. On seven such reactions it was within 0.04 eV of canonical CCSD(T) for four, and off by 1.0, 2.2 and 2.3 powers of ten for the rest, the last being for HMnO₄'s pKa with no outer waters, which it puts at −2.0 against the canonical −4.3 (about 50% off)."], "members": [{"member": "n = 1", "note": "[MoO₃(OH)]⁻ + H₄SiO₄ ⇌ [MoO₃(H₃SiO₄)]⁻ + H₂O.", "ωB97M-V": 1.2, "PBE0-D3(BJ)": 1.0, "r²SCAN-D4": -0.6, "CCSD(T)": 2.0}, {"member": "n = 2", "note": "[MoO₃(H₃SiO₄)]⁻ + H₄SiO₄ ⇌ [MoO₂(H₃SiO₄)₂(OH)]⁻.", "ωB97M-V": -3.9, "PBE0-D3(BJ)": -6.4, "r²SCAN-D4": -4.7, "CCSD(T)": -5.0}], "agreement": {"margin": 0.5, "all methods": {"on_each_member's_sign": {"agree": 1, "disagree": 1}, "on_each_pair's_order": {"agree": 1, "disagree": 0}}, "PBE0-D3(BJ) against ωB97M-V": {"on_each_member's_sign": {"agree": 2, "disagree": 0}, "on_each_pair's_order": {"agree": 1, "disagree": 0}, "mean_difference": -1.35, "mean_absolute_difference_as_percent_of_the_mean_size": 52.9, "mean_absolute_difference_in_changes_between_members_as_percent_of_their_mean_size": 45.1}, "r²SCAN-D4 against ωB97M-V": {"on_each_member's_sign": {"agree": 1, "disagree": 1}, "on_each_pair's_order": {"agree": 1, "disagree": 0}, "mean_difference": -1.3, "mean_absolute_difference_as_percent_of_the_mean_size": 51.0, "mean_absolute_difference_in_changes_between_members_as_percent_of_their_mean_size": 19.6}, "CCSD(T) against ωB97M-V": {"on_each_member's_sign": {"agree": 2, "disagree": 0}, "on_each_pair's_order": {"agree": 1, "disagree": 0}, "mean_difference": -0.15, "mean_absolute_difference_as_percent_of_the_mean_size": 37.3, "mean_absolute_difference_in_changes_between_members_as_percent_of_their_mean_size": 37.3}}}, {"quantity": "log₁₀ K of exchange, with no outer waters", "methods_and_checks": ["Single points in def2-TZVPD and SMD water, with any CCSD(T) in a local approximation (DLPNO) and near its basis limit, on B3LYP-D4's structures and vibrations of the lowest forms that a learned potential proposed, at 25 °C. Each species' form was chosen by ωB97M-V, allowing for outer waters, and so needn't be its lowest without them, or in another method. We found too few measured constants of this sort to check it. As a rough guide, this is the check of our binding constants. Against 553 binding constants that were measured, or follow from measured constants, ωB97M-V's values with no outer waters were 9.3 powers of ten off on average (185% of their mean size), with a mean error of +9.3.", "The local approximation can err more for a metal's oxo ions than for other species. On seven such reactions it was within 0.04 eV of canonical CCSD(T) for four, and off by 1.0, 2.2 and 2.3 powers of ten for the rest, the last being for HMnO₄'s pKa with no outer waters, which it puts at −2.0 against the canonical −4.3 (about 50% off)."], "members": [{"member": "n = 1", "note": "[MoO₃(OH)]⁻ + H₄SiO₄ ⇌ [MoO₃(H₃SiO₄)]⁻ + H₂O.", "ωB97M-V": 0.8, "PBE0-D3(BJ)": 1.0, "r²SCAN-D4": 0.7, "LC-ωPBE-D3(BJ)": 1.4, "CCSD(T)": 1.6}, {"member": "n = 2", "note": "[MoO₃(H₃SiO₄)]⁻ + H₄SiO₄ ⇌ [MoO₂(H₃SiO₄)₂(OH)]⁻.", "ωB97M-V": -6.1, "PBE0-D3(BJ)": -6.7, "r²SCAN-D4": -5.4, "LC-ωPBE-D3(BJ)": -5.9, "CCSD(T)": -7.2}], "agreement": {"margin": 0.5, "all methods": {"on_each_member's_sign": {"agree": 2, "disagree": 0}, "on_each_pair's_order": {"agree": 1, "disagree": 0}}, "PBE0-D3(BJ) against ωB97M-V": {"on_each_member's_sign": {"agree": 2, "disagree": 0}, "on_each_pair's_order": {"agree": 1, "disagree": 0}, "mean_difference": -0.2, "mean_absolute_difference_as_percent_of_the_mean_size": 11.6, "mean_absolute_difference_in_changes_between_members_as_percent_of_their_mean_size": 11.6}, "r²SCAN-D4 against ωB97M-V": {"on_each_member's_sign": {"agree": 2, "disagree": 0}, "on_each_pair's_order": {"agree": 1, "disagree": 0}, "mean_difference": 0.3, "mean_absolute_difference_as_percent_of_the_mean_size": 11.6, "mean_absolute_difference_in_changes_between_members_as_percent_of_their_mean_size": 11.6}, "LC-ωPBE-D3(BJ) against ωB97M-V": {"on_each_member's_sign": {"agree": 2, "disagree": 0}, "on_each_pair's_order": {"agree": 1, "disagree": 0}, "mean_difference": 0.4, "mean_absolute_difference_as_percent_of_the_mean_size": 11.6, "mean_absolute_difference_in_changes_between_members_as_percent_of_their_mean_size": 5.8}, "CCSD(T) against ωB97M-V": {"on_each_member's_sign": {"agree": 2, "disagree": 0}, "on_each_pair's_order": {"agree": 1, "disagree": 0}, "mean_difference": -0.15, "mean_absolute_difference_as_percent_of_the_mean_size": 27.5, "mean_absolute_difference_in_changes_between_members_as_percent_of_their_mean_size": 27.5}}}, {"quantity": "the product's shortest bond from the centre to that ligand, in Å", "methods_and_checks": ["B3LYP-D4 in C-PCM water, with no outer waters. Each species' form was chosen by ωB97M-V, allowing for outer waters, and so needn't be its lowest without them, or in another method."], "members": [{"member": "n = 1", "note": "In [MoO₃(H₃SiO₄)]⁻.", "B3LYP-D4": 1.907}, {"member": "n = 2", "note": "In [MoO₂(H₃SiO₄)₂(OH)]⁻.", "B3LYP-D4": 1.975}]}]}